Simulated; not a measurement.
{"formula": "SrSnOTe", "space_group": "Pbcm", "property": "relaxed structure and formation energy", "method": {"name": "r²SCAN+rVV10", "program": "dft"}, "notes": ["A learned potential took the relaxation's first steps, and DFT finished it. No distortion of lower symmetry was looked for, except any that an order of spins or orbitals brings, so the crystal may be unstable against one.", "The values with spin–orbit coupling rest on a further run, with no atom moved. All the others leave it out.", "The hull is built from a list of measured and predicted phases of these elements, in the same method. Most of those were relaxed by a learned potential and then loosely by DFT, which in a few left the potential's cell as it was.", "Our list of phases has no other structure of this formula, so none was compared.", "The gap in r²SCAN+rVV10 is typically 20 to 30% too narrow, by our tests.", "With spin–orbit coupling a gap in r²SCAN+rVV10 is usually too narrow, so it needn't be nearer the real one than the gap without."], "values": {"formation_energy_eV_per_atom": -1.666, "energy_above_hull_meV_per_atom": 131, "cohesive_energy_eV_per_atom": 4.36, "band_gap_eV": 1.41, "gap_is_direct": true, "least_direct_gap_eV": 1.41, "density_g_per_cm3": 5.27, "volume_Å3_per_atom": 27.57, "magnetic_order": "none", "formation_energy_with_spin_orbit_eV_per_atom": -1.659, "band_gap_with_spin_orbit_eV": 1.23, "least_direct_gap_with_spin_orbit_eV": 1.23, "dimensions_of_bonding": 3, "is_polar": false, "nearest_neighbours_Å": {"Sn–O": 2.1, "Sr–O": 2.58, "Sn–Te": 2.87}, "neighbours": {"Sr": "2 O at 2.58 Å (73° apart), 4 Te (3 at 3.30 and 1 at 3.64 Å) and 2 Sn at 3.53 Å", "Sn": "2 O at 2.10 Å (93° apart) and 1 Te at 2.87 Å [SnO₂Te trigonal pyramid]", "O": "2 Sn at 2.10 Å (129° apart) and 2 Sr at 2.58 Å", "Te": "1 Sn at 2.87 Å and 4 Sr (3 at 3.30 and 1 at 3.64 Å)"}, "shortest_distances_of_other_pairs_Å": {"Sn–Sn": 3.75}, "lowest_mixture_of_other_formulas": [{"formula": "SrSnO3", "space_group": "Pnma", "share_of_atoms": 0.417, "formation_energy_eV_per_atom": -2.567, "structure_is_from": "the Materials Project"}, {"formula": "SrTe", "space_group": "Fm-3m", "share_of_atoms": 0.333, "formation_energy_eV_per_atom": -2.04, "structure_is_from": "the Materials Project"}, {"formula": "SnTe", "space_group": "Fm-3m", "share_of_atoms": 0.167, "formation_energy_eV_per_atom": -0.283, "structure_is_from": "the Materials Project"}, {"formula": "Sn", "share_of_atoms": 0.083}], "energy_above_that_mixture_meV_per_atom": 131}, "structure": {"cell": {"a": 8.793, "b": 8.206, "c": 6.114}, "sites": [["Sr", "4d", 0.1911, 0.0472, 0.25], ["Sn", "4d", 0.4364, 0.387, 0.25], ["O", "4c", 0.3328, 0.25, 0], ["Te", "4d", 0.1807, 0.6041, 0.25]], "relaxed_in": "r²SCAN+rVV10", "before_relaxation": {"source": "a calculated one from the Open Quantum Materials Database", "space_group": "Pbcm", "cell": {"a": 8.977, "b": 7.98, "c": 6.21}, "sites": [["Sr", "4d", 0.1896, 0.0435, 0.25], ["Sn", "4d", 0.4316, 0.3932, 0.25], ["O", "4c", 0.3284, 0.25, 0], ["Te", "4d", 0.1745, 0.6085, 0.25]]}}, "notes_on_the_results": {"notes": ["Through its 2 O and 4 Te, Sr shares edges with 4 Sr and 3 Sn, and corners with 6 Sr (Sr–O/Te–Sr 100 to 136°) and 2 Sn. Through its 2 O and 1 Te, Sn shares edges with 3 Sr, and corners with 2 Sr and 2 Sn (Sn–O–Sn 129°).", "The formation energy is relative to fcc Sr (ferromagnetic in r²SCAN+rVV10, unlike the real metal; the moments lower that metal by about 8 meV per Sr atom), grey Sn, O₂ molecules and trigonal Te.", "No moments survive from a start with parallel spins.", "The band gap is direct, at Γ."], "on_the_method": {"known_error": "On compounds with a large volume per atom in our tests, it missed measured formation enthalpies by 0.06 eV per atom and volumes by 1.7% on average. Its competing phases and elements may have used any of our builds. Put on one zero, their energies agreed within 0.13 meV per atom in nine of ten, but about one magnetic run in fifty ended in another state."}}, "run_times": {"relaxation_and_ground_state": ["The learned potential PET-MAD, first guess at the structure, which DFT may not use (16 atoms): 10 s on 4 vCPUs (Intel Xeon).", "r²SCAN+rVV10 single point, 2 runs (16 atoms): 13 s (16 k-points) and 26 s (24 k-points, spin-polarised) on 4 vCPUs (Intel Xeon).", "r²SCAN+rVV10 single point (16 atoms, 90 k-points): 20 s on 16 vCPUs (Intel Xeon).", "r²SCAN+rVV10 relaxation (16 atoms, 24 k-points, 7 steps): 11 s on 16 vCPUs (AMD EPYC).", "r²SCAN+rVV10 single point with band energies (16 atoms, 24 k-points, bands at 57 k-points): 32 s on 16 vCPUs (Intel Xeon).", "r²SCAN+rVV10 single point with band energies (16 atoms, 24 k-points, bands at 4 k-points): 17 s on 4 vCPUs (Intel Xeon).", "r²SCAN+rVV10+SOC single point with band energies, 2 runs (16 atoms, 16 k-points): 23 s (with a search for the band edges over many further k-points) and 40 s (bands at 13 k-points) on 16 vCPUs (Intel Xeon).", "Together these used 38 vCPU-minutes."]}}